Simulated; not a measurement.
{"step": "N2H4* → NH2NH* + H*", "covered_by": "PhEt*, 2 in the cell, or 1.3 a nm²", "abbreviations": {"PhEt": "ethylbenzene, C8H10"}, "face": "Ru(0001)", "about": "Part of a network of reactions for the thermal atomic layer deposition of Ru on itself. The slab was cut from the crystal at rev-vdW-DF2's lattice (a = 2.711, c = 4.276 Å), and is 6.4 Å thick, with its lowest 50% of atoms held. In rev-vdW-DF2's tests of this slab with Cl, CO and an adatom, a finer k-mesh than the energies' moved an energy of adsorption by up to 0.01 eV (0.5%), a wider cell (where the site was the same) by 0.01 eV (0.6%), and more held layers by 0.07 eV (3.3%), where the percentages are of those energies' mean size.", "method": "Plane-wave PAW DFT in our DFT code. rev-vdW-DF2 made the structures and vibrations, from starts that learned potentials proposed, and r²SCAN+rVV10, optB88-vdW and RPBE are single points on those structures. optB88-vdW is close kin to rev-vdW-DF2, so their agreement shows little. RPBE has no dispersion, so it binds large fragments too weakly, to the slab and to each other. A star marks what is adsorbed. Energies are electronic, with no zero-point energy unless they say so. PET-MAD ran with D3 dispersion. The slab is Ru100, with its lowest 50 atoms held, in a cell of 1.59 nm² by 25 Å, with a dipole correction. Its k-mesh is 2×2 shifted for structures and 3×3 shifted for energies, which are extrapolated from a Gaussian smearing of 0.2 eV. Each energy had a search for lower electronic states. rev-vdW-DF2's also tested for a magnet, and the other methods have spin only where it found one. In a bond or a structure the slab's atoms are marked (s) and the layer's (l), and z is from the slab's highest atom under the layer alone. Atoms count as bonded within 1.22 times the sum of their covalent radii plus 0.1 Å, and hollows of different stacking aren't told apart. Wavenumbers are with the slab held still, so by the reduced mass the stretch of a bond to one of its atoms is too low, by up to about half where that atom is much the lighter. The layer is held still too, so the stretch of a heavy atom's bond to one of its light atoms can be several times too low. The layer's copies are spectators, and whatever the equation names is added to them. Every structure has that same count, which stay whole on the slab but are arranged anew, and its energy is taken against the layer alone, as its own search arranged it, which needn't be the lowest way. What is added can squeeze the spectators into the rest of a small cell, which can cost more than on a wide face at this coverage. Only a metal atom that is added, bare or in a complex, may bond to spectators, and not if one of its ligands is their like. Any other bond to one counts as another species, and so as another step. Whether such a layer would form, or last at a process's temperature, isn't tested here. Each reactant and product is at its lowest found, in a cell of its own with the whole layer.", "the_layer_alone_in_rev-vdW-DF2": {"copies_by_their_bonds": {"C to 1 Ru (×5)": 2}}, "search": "The learned potential PET-MAD began 18 scans and 40 guesses with the bonds half made, tried tops in 64 further arrangements of the spectators, and refined the lowest. DFT tried 3 of its lowest paths, and a lower one may exist. Moves between sites, of the spectators too, are taken to be faster than the step.", "known_errors": ["Against 15 barriers of small molecules on Ru, Rh, Ir and NiAl, derived from measurements (three are those of functionals that match molecular beams, one of them RPBE), the mean absolute error was 0.41 eV (46% of the mean size) in rev-vdW-DF2, 0.50 (55%) in r²SCAN+rVV10, 0.35 (39%) in optB88-vdW and 0.16 (18%) in RPBE. On average rev-vdW-DF2 put the 7 from the gas 0.56 eV (77%) too low, the 5 splittings on the surface 0.29 eV (31%) too low and the 3 recombinations 0.28 eV (22%) too high. In rev-vdW-DF2, 29 differences between them of over 0.2 eV (0.87 on average) were 58% off, and 86% had the right sign. So rev-vdW-DF2 missed our pass mark (0.2 eV and 25%, with differences under 50% off and 85% right in sign). RPBE met it. Trends between faces are barely tested. No measured case had a halogen, a precursor or a large ligand, or was on Mo or a silicide.", "That check is of clean faces. Among spectators only two values were checked, water's binding among O on Ru and CO's barrier to burning among O on Rh (with 0.44 of a layer, against the measured 0.5), and the mean absolute error was 0.18 eV (20% of the mean size) in rev-vdW-DF2, 0.33 (37%) in r²SCAN+rVV10, 0.18 (21%) in optB88-vdW and 0.27 (30%) in RPBE. These are too few for a pass.", "A lower arrangement may exist. A fragment that is no step's reactant has seldom had such a start.", "Of 161 random states and tops on covered faces, a search twice as long from another seed found one lower by over 0.1 eV for 29 (18%), by 1.12 eV at most, and only a higher one for 25. It found one for 1 of the 2 that had none.", "In 14 random cases with no spin in the narrower cells, VASP's r²SCAN+rVV10 gave the saddles' heights over their two ends within 0.008 eV of this program's on average (1.0% of their mean size), and 0.04 eV at worst."], "outcome": "The top is a saddle that was converged on DFT's forces, with a negative curvature along its mode. DFT relaxations from its two sides gave the structures before and after it. Those could stop at 0.05 eV/Å, so either may be a shelf and no true minimum.", "top_above_the_reactants_eV": {"covered": {"rev-vdW-DF2": 0.85, "r²SCAN+rVV10": 0.88, "optB88-vdW": 0.88, "RPBE": 1.07, "range": "0.22 eV, 24% of their mean size (0.03 eV without RPBE)"}, "clean": {"rev-vdW-DF2": 0.86, "r²SCAN+rVV10": 0.93, "optB88-vdW": 0.9, "RPBE": 0.92}}, "top_above_the_free_molecule_eV": {"covered": {"rev-vdW-DF2": -0.49, "r²SCAN+rVV10": -0.6, "optB88-vdW": -0.42, "RPBE": 0.7, "range": "1.30 eV, 235% of their mean size (0.18 eV without RPBE)", "signs": "differ, but only by RPBE's"}, "clean": {"rev-vdW-DF2": -0.87, "r²SCAN+rVV10": -0.98, "optB88-vdW": -0.78, "RPBE": 0.13}}, "top_above_the_products_eV": {"covered": {"rev-vdW-DF2": 1.63, "r²SCAN+rVV10": 1.72, "optB88-vdW": 1.6, "RPBE": 1.73, "range": "0.13 eV, 8% of their mean size (0.12 eV without RPBE)"}, "clean": {"rev-vdW-DF2": 1.6, "r²SCAN+rVV10": 1.74, "optB88-vdW": 1.58, "RPBE": 1.53}}, "reaction_energy_eV": {"covered": {"rev-vdW-DF2": -0.78, "r²SCAN+rVV10": -0.84, "optB88-vdW": -0.73, "RPBE": -0.66, "range": "0.18 eV, 24% of their mean size (0.11 eV without RPBE)", "signs": "agree"}, "clean": {"rev-vdW-DF2": -0.74, "r²SCAN+rVV10": -0.81, "optB88-vdW": -0.68, "RPBE": -0.61}}, "rise_of_the_top_from_the_clean_face_eV": {"rev-vdW-DF2": 0.38, "r²SCAN+rVV10": 0.38, "optB88-vdW": 0.36, "RPBE": 0.57, "range": "0.21 eV, 50% of their mean size (0.02 eV without RPBE)", "signs": "agree"}, "rates": {"about": "By transition-state theory, at kT/h over the highest in free energy of the top and the two sides, with no tunnelling, diffusion or count of equivalent paths. Where two fragments meet, a constant is per site, and is to be multiplied by both coverages. The adsorbate's atoms vibrate harmonically on a rigid slab, with imaginary modes and those under 50 cm⁻¹ raised to that, which understates the entropy of what is loosely bound. They leave out the layer's own vibrations and the entropy of its arrangements.", "°C": [200, 300, 400], "forward": {"rev-vdW-DF2_zero_point_change_to_the_top_eV": -0.25, "rev-vdW-DF2_prefactor_over_the_top_at_300_°C_per_s": "8.7e+12", "log10_rate_constant_per_s": {"rev-vdW-DF2": [6.5, 7.7, 8.6], "r²SCAN+rVV10": [6.2, 7.5, 8.4], "optB88-vdW": [6.2, 7.5, 8.4], "RPBE": [4.2, 5.8, 6.9], "range": [2.3, 1.9, 1.7], "range_without_RPBE": [0.3, 0.2, 0.2]}}, "backward": {"rev-vdW-DF2_zero_point_change_to_the_top_eV": -0.11, "rev-vdW-DF2_prefactor_over_the_top_at_300_°C_per_s": "3.5e+13", "log10_rate_constant_per_s": {"rev-vdW-DF2": [-2.7, 0.2, 2.3], "r²SCAN+rVV10": [-3.7, -0.6, 1.6], "optB88-vdW": [-2.5, 0.4, 2.5], "RPBE": [-3.8, -0.6, 1.6], "range": [1.3, 1.0, 0.9], "range_without_RPBE": [1.2, 1.0, 0.9]}}, "from_the_gas": {"about": "Of an ideal gas that is trapped at every collision, and then either leaves or takes this step, on 15 sites a nm². It assumes a free way to where the path begins, which may be a ready hole in the layer, so the real chance may be orders of magnitude lower.", "collisions_per_site_and_s_at_10_Pa": [14000.0, 13000.0, 12000.0], "log10_chance_per_collision_if_the_way_in_is_free": {"rev-vdW-DF2": [0.0, 0.0, 0.0], "r²SCAN+rVV10": [0.0, 0.0, 0.0], "optB88-vdW": [0.0, 0.0, -0.1], "RPBE": [-9.8, -8.7, -7.9], "range": [9.8, 8.7, 7.9], "range_without_RPBE": [0.0, 0.0, 0.1]}}}, "in_rev-vdW-DF2": {"apart": {"N2H4*": "N to 1 Ru (×2)", "H*": "H to 3 Ru", "NH2NH*": "N to 2 Ru; N to 1 Ru"}, "along_the_path": {"before": {"eV_against_the_top_on_the_structures_mesh": -0.71, "parting_N4–H6_Å": 1.03, "bonded": "N to 1 Ru (×2)"}, "top": {"eV_against_the_top_on_the_structures_mesh": 0.0, "parting_N4–H6_Å": 1.48, "bonded": "N to 1 Ru (×2); H to 1 Ru"}, "after": {"eV_against_the_top_on_the_structures_mesh": -1.48, "parting_N4–H6_Å": 2.88, "bonded": "N to 1 Ru; N to 2 Ru; H to 3 Ru"}}, "at_the_top": {"bonds_to_the_slab_Å": {"N1–Ru(s)": [2.2], "N4–Ru(s)": [2.13], "H6–Ru(s)": [1.86]}, "own_bonds_Å": {"N1–H2": 1.03, "N1–H3": 1.03, "N1–N4": 1.44, "N4–H5": 1.03}, "bader_charge_e": -0.21, "bader_charges_e": {"N1": -0.68, "H2": 0.38, "H3": 0.36, "N4": -0.68, "H5": 0.33, "H6": 0.08}, "work_function_eV": {"the_layer_alone": 3.92, "with_it": 3.55}, "wavenumbers_cm-1": "1157i 138 182 253 350 373 462 489 576 866 938 1037 1177 1280 1540 3248 3278 3331", "to_the_nearest_spectators_Å": ["H5–H(l) 2.20", "H6–H(l) 2.36"], "structure_Å": "N1 0.00 0.00 2.06; H2 0.92 0.29 2.41; H3 -0.37 -0.75 2.67; N4 -0.91 1.11 1.98; H5 -0.83 1.73 2.81; H6 -2.13 0.58 1.34; Ru(s) 0.29 -0.59 -0.03; Ru(s) -1.01 1.74 -0.05; Ru(s) -2.48 -0.57 -0.08; H(l) -1.59 3.77 2.51; H(l) -3.07 -1.10 2.71"}}, "notes": ["Some of the clean face's values are from a cell of another width."], "doubts": ["The barrier to getting through the layer from the gas has no estimate here, and may be what limits this step."], "run_times": ["a search for a fragment's layers with the learned potential PET-MAD (208 atoms): 3,954 s on 16 vCPUs (AMD EPYC).", "anneals by molecular dynamics, and relaxations with a learned potential, and not DFT (136 atoms): 114 s on one shared H100.", "relaxations with a learned potential, and not DFT (136 atoms): 2 s on one shared H100.", "rev-vdW-DF2 relaxation of a slab in our DFT code, 4 runs (136 atoms): 252 to 344 s each on 16 vCPUs (AMD EPYC).", "rev-vdW-DF2 single point on a slab in our DFT code, with a search for lower electronic states, 3 runs (136 to 142 atoms): 80 to 2,760 s each on 16 vCPUs (AMD EPYC, Intel Xeon).", "a search for a fragment's poses with the learned potential PET-MAD (106 atoms): 143 s on 16 vCPUs (AMD EPYC).", "a search for a step's saddles with the learned potential PET-MAD, 2 runs (106 to 142 atoms): 1,178 to 1,766 s each on 16 vCPUs (AMD EPYC, Intel Xeon).", "a search for a fragment's poses among spectators with the learned potential PET-MAD (142 atoms): 766 s on 16 vCPUs (AMD EPYC).", "rev-vdW-DF2 search for a saddle and its ends in our DFT code, with the learned potential PET-MAD choosing the steps (142 atoms): 3,830 s on 16 vCPUs (Intel Xeon).", "r²SCAN+rVV10 single point on a slab in our DFT code, with a search for lower electronic states, 2 runs (136 to 142 atoms): 437 to 455 s each on 16 vCPUs (AMD EPYC).", "optB88-vdW single point on a slab in our DFT code, with a search for lower electronic states, 2 runs (136 to 142 atoms): 120 to 254 s each on 16 vCPUs (AMD EPYC, Intel Xeon).", "RPBE single point on a slab in our DFT code, with a search for lower electronic states, 2 runs (136 to 142 atoms): 109 to 184 s each on 16 vCPUs (AMD EPYC, Intel Xeon).", "rev-vdW-DF2 force constants of an adsorbate by finite differences in our DFT code (142 atoms): 1,796 s on 16 vCPUs (AMD EPYC)."]}